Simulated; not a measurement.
{"formula": "K2AgSb", "space_group": "Cmcm", "property": "point defect", "of": {"defect": "Sr on Ag's site"}, "method": {"name": "HSE06 supercell at one k-point, with the atoms held where r²SCAN+rVV10 left them after a search in PBEsol, and corrected for its size", "program": "VASP 6.6.1, with our DFT code for the band gap and the permittivities, and pydefect 0.10.1 for the correction"}, "notes": ["Charges from +1 to −1 were calculated, in a supercell of 48 atoms whose images lie 10.4 Å apart. There, at one mean-value k-point, away from Γ, VASP relaxed 13 defect structures with PBEsol, and then, with r²SCAN+rVV10, the best at each charge that the defect held. A relaxation stops, often at its first step in the second functional, once it is predicted to gain under 4 meV more in the first or 8 meV in the second, and that gain is counted. One that runs out of steps may have up to 50 meV left. The size correction (after Kumagai and Oba) uses a static permittivity of 7.6 to 12.8 by axis.", "Only the nearest neighbours are listed, so longer bonds may be left out.", "The remaining notes are on the crystal's structure and ground state.", "The gap in r²SCAN+rVV10 is typically 20 to 30% too narrow, by our tests."], "values": {"host_band_gap_eV": 1.7, "stable_charges": [1, 0], "further_charges_may_be_stable": true, "transition_levels": [{"charges": "+1/0", "above_valence_band_eV": 1.37, "below_conduction_band_eV": 0.33}]}, "structure": {"cell": {"a": 10.384, "b": 8.283, "c": 6.199}, "sites": [["K", "8g", 0.1719, 0.3526, 0.25], ["Ag", "4a", 0, 0, 0], ["Sb", "4c", 0, 0.7338, 0.25]], "relaxed_in": "r²SCAN+rVV10", "starting_structure": "a measured one from the Crystallography Open Database"}, "ground_state": {"method": "r²SCAN+rVV10", "program": "our DFT code", "energy_above_hull_meV_per_atom": 0, "magnetic_order": "none"}, "notes_on_the_results": {"notes": ["VASP then ran HSE06 on four of the defect's structures and on the perfect cell, with the atoms held. Those are the states that were stable in r²SCAN or might become so, and the hybrid hasn't tested any other charge. The valence-band top is the perfect cell's highest level, moved by r²SCAN's step from its k-point to the true top, and the gap of 1.7 eV is HSE06's by our DFT code. These values leave out spin–orbit coupling, which narrows the ground state's gap by 0.03 eV.", "As the Fermi level rises through the gap, the defect's charge goes from +1 to 0. (+1/0) lies 1.37 eV above the valence-band top and 0.33 eV below the conduction-band bottom. No negative state was found to be stable in the gap (but no starting structure put a second electron into the first one's distortion).", "Counting from the valence-band top, the study from r²SCAN+rVV10's energies, in the same gap, has (+1/0) at 1.27 eV. That study's energy at a charge of 0 isn't plain r²SCAN's, whose self-interaction tends to spread a carrier. The trapped electron's energy is taken from its orbital, as calculated in the same structure without that carrier. Not all of that study's levels are settled.", "At a charge of +1, it has 2 Sb at 3.10 Å, 2 Ag at 3.21 to 3.45 Å and 3 K at 3.49 to 3.66 Å, where Ag had 2 Sb at 2.70 Å, 2 Ag at 3.10 Å and 1 K at 3.76 Å, and lies 1.1 Å off the site. At a charge of 0, with one unpaired electron, it has 2 Sb at 3.10 Å and 2 Ag at 3.22 Å, where Ag had 2 Sb at 2.70 Å and 2 Ag at 3.10 Å.", "With self-interaction taken out, the study in r²SCAN traps an electron 0.42 eV from the conduction-band bottom, at a charge of 0. Methods can differ by half an eV or more on such a carrier, even on one structure.", "The remaining notes are on the crystal's structure and ground state.", "The crystal's relaxation began in space group C222_1 with 8 atoms in the primitive cell, and ended within 0.03 Å of the higher symmetry of space group Cmcm."], "on_the_method": {"known_error": "Twenty donors' levels were 0.13 eV from measured ones on average, but the eight deeper than 0.1 eV were 0.3 off and the worst 1.2."}}, "run_times": {"this_property": ["Our DFT code, r²SCAN single point, 2 runs (8 atoms): 9 s (36 k-points) and 12 s (144 k-points) on 4 vCPUs (AMD EPYC).", "Our DFT code, r²SCAN single point with band energies, 2 runs (8 atoms, 36 k-points): 9 s (bands at 32 k-points) and 15 s (bands at 67 k-points) on 4 vCPUs (AMD EPYC).", "Our DFT code, HSE06 single point with band energies (8 atoms, 64 k-points, bands at 2 k-points): 79 s on 16 vCPUs (AMD EPYC).", "Our DFT code, r²SCAN single point with band energies (8 atoms, 105 k-points, bands at 4 k-points): 13 s on 4 vCPUs (AMD EPYC).", "Our DFT code, r²SCAN DFPT Γ-point phonons, permittivity and Born charges with their ground state (8 atoms, 72 k-points, 252-point k-mesh for the density and further k-points of its own for the field's response): 79 s on 16 vCPUs (AMD EPYC).", "pydefect, finite-size charge corrections, 19 runs: 2 to 4 s each on 4 vCPUs, summing to 50 s.", "Its runs, timed or not, include those on the perfect crystal, and the semilocal search for the defect's structures."]}}